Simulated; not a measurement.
{"formula": "Sc4TiN5", "space_group": "I4/mmm", "property": "surface energy and work function", "of": {"face": "(1 0 1)", "terminations": ["N, with Ti at 0.30 Å beneath it as cut", "Sc, with N at 0.32 Å, Sc at 0.63 Å, N at 0.93 Å, Sc at 1.24 Å, N at 1.55 Å and Sc at 1.87 Å beneath it as cut"]}, "method": {"name": "r²SCAN on a slab", "program": "dft", "known_error": "In our r²SCAN tests, work functions were 0.2 eV too low on average and up to 0.7 (37 faces of 16 crystals), and five elements' mean surface energies within 21% of measurement; compounds' are untested."}, "notes": ["The surface stress is rough: in our test on one face of a metal, it went from 0.8 to 1.9 N/m with the mesh and the thickness.", "The cut breaks 28.4 Sc–Sc (3.14 to 3.16 Å), 25.6 Sc–N (2.22 to 2.31 Å), 11.4 Sc–Ti (3.10 Å), 5.7 Ti–N (2.22 Å) and 2.8 Ti–Ti (3.14 Å) bonds per nm², for the two new faces together.", "The slab's two sides differ, so its energy and stress are their means, and any pair of numbers is in the order of the terminations.", "The slab is bare and stoichiometric. A learned potential (PET-OMat) chose its cut and starting positions, from which r²SCAN relaxed it, with its middle held. A reconstruction may have been missed, and no other thickness was tried."], "structure": {"cell": {"a": 3.143, "c": 22.159}, "sites": [["Sc", "4e", 0, 0, 0.1994], ["Sc", "4e", 0, 0, 0.4021], ["Ti", "2a", 0, 0, 0], ["N", "2b", 0, 0, 0.5], ["N", "4e", 0, 0, 0.0952], ["N", "4e", 0, 0, 0.3009]], "relaxed_in": "r²SCAN", "starting_structure": "a calculated one from the Alexandria database", "slab": {"atoms": 40, "thickness_A": 12.4, "surface_cell": {"a": 3.14, "b": 11.3, "gamma": 98.0}}}, "values": {"mean_surface_energy_J_per_m2": 3.04, "work_function_eV": [4.42, 3.21], "mean_tensile_surface_stress_averaged_over_directions_N_per_m": -0.3, "outer_atoms_move_out_from_slab_middle_A": [{"N": -0.07}, {"Sc": -0.06}]}, "ground_state": {"method": "r²SCAN", "program": "dft", "energy_above_hull_meV_per_atom": 15, "magnetic_order": "none"}, "notes_on_the_results": {"notes": ["Another cut of this face gives 2.96 J/m², as the mean of its two sides.", "Another cut of this face gives 3.03 J/m²."]}, "run_times": {"this_property": ["The learned potential PET-OMat, first guess at the structure, which DFT may not use (10 atoms): 10 s on 4 vCPUs (AMD EPYC).", "The learned potential PET-OMat, screening and relaxations of candidate slabs, 3 runs (at most 112 atoms): from 34 s (1 face) to 2.5 min (14 faces) on 16 vCPUs, summing to 4.2 min.", "r²SCAN relaxation in a fixed cell (10 atoms, 144 k-points, cell with vacuum, 5 steps): 9 s on 4 vCPUs (AMD EPYC 9R45).", "r²SCAN single point, 3 runs (10 atoms): from 21 s (324 k-points, cell with vacuum) to 76 s (1,944 k-points) on 4 vCPUs, summing to 2.7 min.", "r²SCAN relaxation in a fixed cell, 5 runs (cell with vacuum): from 38 s (50 atoms, 36 k-points, 6 steps) to 6.9 min (80 atoms, 24 k-points, 7 steps) on 16 vCPUs, summing to 19 min.", "r²SCAN single point (50 atoms, 65 k-points, cell with vacuum): 2.7 min on 4 vCPUs (Intel Xeon 6975P-C).", "r²SCAN single point, 7 runs: from 34 s (10 atoms, 1,890 k-points) to 7.7 min (80 atoms, 45 k-points, cell with vacuum) on 16 vCPUs, summing to 21 min.", "Together these used 12 vCPU-hours.", "These runs were for 6 cuts of its faces together."]}}